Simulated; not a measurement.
{"formula": "Ca2ZnAsP", "space_group": "P2_1/m", "property": "band gap", "method": {"name": "HSE06, without phonons or spin–orbit coupling, but for the values that name the coupling", "program": "dft", "known_error": "In our tests on 150 semiconductors to which it gave 1 to 4 eV, HSE06 missed the measured gap by 0.3 eV on average, and was up to about 1 eV too narrow in ionic ones."}, "caution": "The crystal's structure or ground state is in some doubt; see the notes after the results.", "values": {"band_gap_eV": 1.14, "gap_type": "direct", "valence_top_at": "Γ", "conduction_bottom_at": "Γ", "least_direct_gap_eV": 1.14, "band_gap_with_spin_orbit_eV": 1.1}, "structure": {"cell": {"a": 6.34, "b": 4.231, "c": 8.609, "beta": 93.41}, "sites": [["Ca", "2e", 0.1638, 0.25, 0.3515], ["Ca", "2e", 0.2445, 0.25, 0.9147], ["Zn", "2e", 0.512, 0.25, 0.6413], ["As", "2e", 0.7102, 0.25, 0.3816], ["P", "2e", 0.7599, 0.25, 0.8625]], "relaxed_in": "r²SCAN", "starting_structure": "a calculated one from the Alexandria database"}, "ground_state": {"method": "r²SCAN", "program": "dft", "energy_above_hull_meV_per_atom": 56, "band_gap_eV": 0.79, "magnetic_order": "none"}, "notes_on_the_results": {"notes": ["The gap with spin–orbit coupling is HSE06's, less the 0.04 eV that the coupling takes from the gap in r²SCAN on this structure.", "The remaining notes are on the crystal's structure and ground state.", "The crystal's relaxation moved far from the starting structure."]}, "run_times": {"this_property": ["HSE06 single point with band energies (10 atoms, 80 k-points, bands at 2 k-points): 31 s on 16 vCPUs (Intel Xeon).", "r²SCAN+SOC single point with band energies (10 atoms, 80 k-points, with a search for the band edges over many further k-points): 12 s on 16 vCPUs (AMD EPYC).", "Together these used 11 vCPU-minutes.", "Of these, the runs added for a study of the band edges with spin–orbit coupling (methods run: r²SCAN+SOC) used 3.2 vCPU-minutes.", "A calculation may also rest on runs that weren't added for it."]}}